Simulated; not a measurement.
{"formula": "Li10N3Cl", "space_group": "P-6m2", "property": "band gap under pressure", "method": {"name": "r²SCAN, from cells of slightly less and more volume with the shape and atoms relaxed, at 0 K", "program": "dft", "known_error": "In our tests of r²SCAN on nine mostly stiff crystals without moments, the gap's dE/d ln V was on average 1.0 eV from the measured one and its dE/dP 7 meV per GPa, though a soft crystal's error per GPa can be many times that."}, "notes": ["The remaining notes are on the crystal's structure and ground state.", "The gap in r²SCAN is typically 20 to 30% too narrow, by our tests."], "caution": "Some of these results are doubtful; see the notes after them.", "structure": {"cell": {"a": 7.325, "c": 3.815}, "sites": [["Li", "1a", 0, 0, 0], ["Li", "3j", 0.1678, 0.8322, 0], ["Li", "3j", 0.555, 0.445, 0], ["Li", "3k", 0.8417, 0.1583, 0.5], ["N", "3j", 0.8418, 0.1582, 0], ["Cl", "1d", "1/3", "2/3", 0.5]], "relaxed_in": "r²SCAN", "starting_structure": "a calculated one, made by putting other elements into a structure from the Materials Project or the Crystallography Open Database and relaxing it with the learned potential PET-OMat"}, "values": {"gap_slope_with_pressure_meV_per_GPa": 49.1, "gap_slope_with_log_volume_eV": -2.18, "least_direct_gap_slope_with_log_volume_eV": -0.21, "hydrostatic_bulk_modulus_GPa": 44.5}, "ground_state": {"method": "r²SCAN", "program": "dft", "energy_above_hull_meV_per_atom": 17, "band_gap_eV": 1.94, "magnetic_order": "none"}, "notes_on_the_results": {"notes": ["With 2% less and more volume (steps of 0.02 in ln V), and the shape and atoms relaxed, the pressure changes by +0.92 and −0.86 GPa, which is a bulk modulus of 44.5 GPa. Each 1% of volume changes a by 0.34% and c by 0.32%.", "The r²SCAN gap changes by +44 meV when squeezed and by −43 meV when stretched, so dE/d ln V is −2.18 eV and dE/dP is 49.1 meV per GPa.", "The least direct gap changes by +4 meV when squeezed and by −5 meV when stretched, so its dE/d ln V is −0.21 eV and its dE/dP is 4.7 meV per GPa.", "A small strain leads to a lower energy, so the structure may be unstable, and these results are for it with its symmetry kept.", "A slope of under 1 eV in the volume is within the method's error, so even its sign is unsure."]}, "run_times": {"this_property": ["r²SCAN relaxation in a fixed cell, 5 runs (14 atoms, 250 k-points): from 3 s to 9 s (both of those: 1 step) on 16 vCPUs, summing to 34 s.", "r²SCAN single point with band energies, 3 runs (14 atoms, bands at 30 k-points): from 5 s (96 k-points) to 5 s (54 k-points) on 4 vCPUs (AMD EPYC), summing to 15 s.", "Together these used 10 vCPU-minutes."]}}